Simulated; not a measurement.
{"formula": "CoNiSn6", "space_group": "C2/m", "property": "Bader charges", "method": {"name": "r²SCAN, with Bader's analysis of the density", "program": "our DFT code", "known_error": "In our tests on over 100 crystals, our DFT code's and VASP's mean charges of an element differed by 0.01 e in the median, and by about 0.3 e at most, in perchlorates, where our DFT code's match a calculation with all the electrons."}, "notes": ["Sites are numbered by element in the order of the structure's list, and are given only where an element's atoms differ by 0.05 e or more.", "A Bader charge is not an oxidation state: in a salt it's usually smaller, and in an alloy it also counts how the atoms share the space.", "Our own script averages the atoms' charges, and gives any maximum of the density on a bond between two like atoms of a non-metal or metalloid to those atoms.", "Electrons between the atoms, as in an electride, count as an atom's unless the density has a maximum there.", "The values leave out spin–orbit coupling.", "The remaining notes are on the crystal's structure and ground state.", "r²SCAN puts the magnetic metals Cr, Fe and Co too low in energy beside many of their compounds, so one that has been made can seem unstable, most of all where that element is among its competing phases. r²SCAN puts grey tin, the reference for Sn, about 0.1 eV per atom too far below white tin, the metal (against the real difference in Mehl et al., arXiv:2010.07168). So a metal's formation energy can be about 0.1 eV too high for each Sn atom, as our fit to measured intermetallics also finds, with a wide scatter. That changes its energy above the hull only where elemental Sn is a competing phase."], "values": {"mean_charges_e": {"Co": -0.39, "Ni": -0.43, "Sn": 0.14}, "charges_of_unlike_sites_e": {"Sn1": 0.1, "Sn2": 0.2, "Sn3": 0.11}, "mean_basin_volumes_Å3": {"Co": 14.5, "Ni": 14.7, "Sn": 24.5}}, "structure": {"cell": {"a": 12.929, "b": 4.422, "c": 7.658, "beta": 126.28}, "sites": [["Co", "2a", 0, 0, 0], ["Ni", "2d", 0, 0.5, 0.5], ["Sn", "4i", 0.0879, 0, 0.4201], ["Sn", "4i", 0.2494, 0, 0.2441], ["Sn", "4i", 0.4165, 0, 0.0823]], "relaxed_in": "r²SCAN", "starting_structure": "a calculated one from the Alexandria database"}, "ground_state": {"method": "r²SCAN", "program": "our DFT code", "energy_above_hull_meV_per_atom": 93, "magnetic_order": "none"}, "notes_on_the_results": {"notes": ["The remaining notes are on the crystal's structure and ground state.", "The crystal's relaxation began in space group P-1 with 8 atoms in the primitive cell, and ended within 0.03 Å of the higher symmetry of space group C2/m."]}, "run_times": {"this_property": ["Our DFT code, r²SCAN single point with Bader charges (8 atoms, 616 k-points): 22 s on 16 vCPUs (AMD EPYC)."]}}